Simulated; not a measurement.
{"formula": "Ag2HgSnTe2S2", "space_group": "C2", "property": "point defect", "of": {"defect": "F on S's site"}, "method": {"name": "r²SCAN+rVV10 supercell at one k-point, searched from several starting structures in PBEsol, corrected for its size, and set against HSE06's band edges", "program": "VASP 6.6.1, with our DFT code for the band edges and the permittivity, and pydefect 0.10.1 for the correction"}, "notes": ["Charges from +1 to −1 were calculated, in a supercell of 48 atoms whose images lie 11.4 Å apart. There, at one mean-value k-point, away from Γ, VASP relaxed eleven defect structures with PBEsol, and then, with r²SCAN+rVV10, the best at each charge that the defect held. A relaxation stops, often at its first step in the second functional, once it is predicted to gain under 4 meV more in the first or 8 meV in the second, and that gain is counted. One that runs out of steps may have up to 50 meV left. The size correction (after Kumagai and Oba) uses a static permittivity of 13.5 to 17.2 by axis, from our DFT code's perturbation theory with r²SCAN. That functional gives this crystal a direct gap of only 0.26 eV, so the permittivity is a rough one, from a coarse k-mesh that avoids the points of high symmetry.", "Only the nearest neighbours are listed, so longer bonds may be left out.", "The remaining notes are on the crystal's structure and ground state.", "The ground state's two gaps alone don't show whether spin–orbit coupling has inverted the bands.", "r²SCAN+rVV10 puts Cu's and Ag's filled d levels too high, so such a compound's gap is typically 0.6 to 1.1 eV too narrow, and can close."], "caution": "Some of these results are doubtful; see the notes after them.", "structure": {"cell": {"a": 13.695, "b": 6.025, "c": 6.037, "beta": 115.1}, "sites": [["Ag", "4c", 0.247, 0, 0.3164], ["Hg", "2a", 0, 0.5451, 0], ["Sn", "2b", 0, 0.0584, 0.5], ["Te", "4c", 0.1405, 0.7852, 0.8666], ["S", "4c", 0.1143, 0.2687, 0.3588]], "relaxed_in": "r²SCAN+rVV10", "starting_structure": "a calculated one from the Open Quantum Materials Database"}, "values": {"host_band_gap_eV": 0.65, "stable_charges": [1, 0], "further_charges_may_be_stable": true, "transition_levels": [{"charges": "+1/0", "above_valence_band_eV": null, "below_conduction_band_eV": null}], "formation_energy_with_fermi_level_at_valence_band_top_eV": {"+1": 0.63, "0": null, "-1": 2.03}, "formation_energy_with_fermi_level_in_mid_gap_eV": 0.96, "growth_for_these_energies": {"favours_the_defect": "most", "chemical_potentials_from_elements_at_0_K_eV": {"F": -3.4, "S": -0.52}, "in_equilibrium_with": ["the phases into which the crystal would decompose, in its place", "solid SnS₂ from the Materials Project", "solid Sn₃F₈ from the Materials Project", "solid Sn₂S₃ from the Materials Project"]}}, "ground_state": {"method": "r²SCAN+rVV10", "program": "our DFT code", "energy_above_hull_meV_per_atom": 59, "magnetic_order": "none"}, "notes_on_the_results": {"notes": ["Aligned by the mean electrostatic potential, HSE06's valence-band top lies 0.30 eV below r²SCAN+rVV10's, and its conduction-band bottom 0.14 eV above r²SCAN+rVV10's, whose gap is 0.21 eV with the supercell's settings. These values leave out spin–orbit coupling, which narrows the ground state's gap by 0.07 eV. Unless it is said below, a deep level stays put while those edges move, so its depth changes by that edge's shift.", "The level (+1/0) isn't settled: at a charge of 0, not every starting structure settled in the search for a distortion that traps its electron. It isn't known whether the defect can turn negative.", "At a charge of +1, it has 1 Sn at 1.98 Å, where S had 1 Sn at 2.43 Å, 2 Ag at 2.50 to 2.53 Å and 1 Hg at 2.65 Å (of which 2 Ag are now 3.51 to 3.59 Å away and 1 Hg is now 3.34 Å away), and lies 0.7 Å off the site, and 2 Ag atoms have moved 0.7 to 0.8 Å away from the defect's site.", "At a charge of −1 it or the atoms near it can rearrange, but the best such structure that was found misses being stable by 0.10 eV where it comes nearest: it has 2 Ag at 2.30 to 2.38 Å and 1 Sn at 2.47 Å, where S had 1 Sn at 2.43 Å, 2 Ag at 2.50 to 2.53 Å and 1 Hg at 2.65 Å (of which 1 Hg is now 3.05 Å away), and lies 0.7 Å off the site, and one Sn atom has moved 0.8 Å towards the defect's site.", "These energies put the crystal 59 meV per atom above its competing phases of other formulas, so it is taken as level with them, which narrows the chemical potentials' range or fixes them.", "These further numbers aren't settled. By r²SCAN+rVV10's own states, at +1, 0 and −1, (+1/0) lies 0.24 eV inside the conduction band.", "These numbers aren't settled, and are only for information. With the Fermi level at the valence-band top, the formation energy came out at 1.28 eV or less at a charge of 0. A bound isn't a run's energy, but that of the next charge with a weakly bound carrier added.", "F₂ is taken as no richer than at 1000 K and 1 bar, and all else is at 0 K. No growth is in equilibrium with so unstable a crystal. Its own atoms' chemical potentials are on average 0.06 eV higher than those that are used, and one element's may be many times that, which would shift the formation energies, but not the levels."], "on_the_method": {"known_error": "Twenty donors' levels were 0.15 eV from measured ones on average, but the seven deeper than 0.1 eV were 0.4 off and the worst 1.4; formation energies were 0.5 eV off for Schottky and Frenkel pairs, nearly all in halides, and a like calculation of neutral oxygen vacancies was 0.8 eV off."}}, "run_times": {"this_property": ["Our DFT code, r²SCAN single point, 2 runs (8 atoms): 6 s (48 k-points) and 18 s (200 k-points) on 4 vCPUs (AMD EPYC).", "Our DFT code, r²SCAN single point with band energies (8 atoms, 96 k-points, bands at 194 k-points): 19 s on 16 vCPUs (AMD EPYC).", "Our DFT code, r²SCAN single point with band energies, 3 runs (8 atoms, 96 k-points): from 13 s (bands at 6 k-points) to 19 s (bands at 16 k-points) on 4 vCPUs (AMD EPYC), summing to 48 s.", "Our DFT code, HSE06 single point with band energies, 2 runs (8 atoms, 75 k-points): 2.7 min (bands at 5 k-points) and 2.9 min (bands at 2 k-points) on 16 vCPUs.", "Our DFT code, HSE06 single point (8 atoms, 75 k-points): 60 s on 16 vCPUs (AMD EPYC).", "Our DFT code, r²SCAN single point with band energies (8 atoms, 75 k-points, bands at 4 k-points): 10 s on 4 vCPUs (AMD EPYC 9R45).", "Our DFT code, r²SCAN DFPT permittivity and Born charges with their ground state (8 atoms, 48 k-points): 8.1 min on 4 vCPUs (Intel Xeon 6975P-C).", "Our DFT code, r²SCAN DFPT Γ-point phonons with their ground state (8 atoms, 48 k-points): 46 min on 4 vCPUs (AMD EPYC).", "pydefect, finite-size charge corrections, 13 runs: 2 to 4 s each on 4 vCPUs, summing to 34 s.", "Its runs, timed or not, include those on the perfect crystal, and any on an element, but not those behind its hull of competing phases."]}}